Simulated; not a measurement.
{"formula": "NbVMoO6", "space_group": "C2/c", "property": "electric field gradients and quadrupole couplings", "method": {"name": "r²SCAN+U (U = 1 eV on V and 2.7 eV on Mo)", "program": "dft", "known_error": "In our tests on 74 crystals, none a known magnet or with a U, 83 quadrupole couplings lay typically 10% from the measured ones, but small ones can be far off, and in four salts with nearly degenerate d orbitals Fe's Mössbauer splittings were mostly 1.6 to 3 times too large."}, "notes": ["The gradients are for atoms at rest. Vzz is the tensor's principal value of largest size. A coupling is the size of eQVzz/h, for the isotope's tabulated quadrupole moment Q (Stone, IAEA, INDC(NDS)-0833, 2021). A site's number counts its element's sites in the structure's order.", "The gradients are those of the magnetic state, whose order, uneven filling of the orbitals or slight distortion can give a site a gradient or an asymmetry that the structure's symmetry forbids. Where it makes a site's atoms differ, the largest is given. An NQR line leaves out the hyperfine field of that order, which would split it.", "The remaining notes are on the crystal's structure and ground state.", "The gap in r²SCAN+U may be too narrow, but a U on Mo or W can also open a gap in a crystal that is really a metal.", "r²SCAN+U can choose the wrong magnetic order, or give one to a crystal that really has none.", "With a U, an order of the d orbitals can distort a crystal far more than it really does."], "caution": "Some of these results are doubtful; see the notes after them.", "values": {"sites": {"Nb": {"Vzz_1e21_V_per_m2": 3.37, "asymmetry": 0.12, "Vzz_axis": "at 67° to its shortest bond (to O)", "isotope": "93Nb", "quadrupole_coupling_size_MHz": 26.1, "highest_NQR_line_MHz": 4.34}, "V": {"Vzz_1e21_V_per_m2": 6.42, "asymmetry": 0.84, "isotope": "51V", "quadrupole_coupling_size_MHz": 8.08, "highest_NQR_line_MHz": 1.6}, "Mo": {"Vzz_1e21_V_per_m2": -10.2, "asymmetry": 0.8, "isotope": "95Mo", "quadrupole_coupling_size_MHz": 5.42, "highest_NQR_line_MHz": 1.48}, "O1": {"Vzz_1e21_V_per_m2": 4.13, "asymmetry": 0.57, "isotope": "17O", "quadrupole_coupling_size_MHz": 2.56, "highest_NQR_line_MHz": 0.726}, "O2": {"Vzz_1e21_V_per_m2": 3.9, "asymmetry": 0.44, "isotope": "17O", "quadrupole_coupling_size_MHz": 2.42, "highest_NQR_line_MHz": 0.7}, "O3": {"Vzz_1e21_V_per_m2": 3.9, "asymmetry": 0.39, "isotope": "17O", "quadrupole_coupling_size_MHz": 2.41, "highest_NQR_line_MHz": 0.703}}}, "structure": {"cell": {"a": 5.078, "b": 8.718, "c": 8.995, "beta": 91.25}, "sites": [["Nb", "4e", 0, 0.3391, 0.25], ["V", "4e", 0, 0.6665, 0.25], ["Mo", "4a", 0, 0, 0], ["O", "8f", 0.1622, 0.4963, 0.1296], ["O", "8f", 0.1638, 0.1646, 0.1331], ["O", "8f", 0.1647, 0.1667, 0.6292]], "relaxed_in": "r²SCAN+U (U = 1 eV on V and 2.7 eV on Mo)", "starting_structure": "a calculated one from the Alexandria database"}, "ground_state": {"method": "r²SCAN+U", "program": "dft", "energy_above_hull_meV_per_atom": 69, "magnetic_order": "ferromagnetic"}, "notes_on_the_results": {"notes": ["By Löwdin's projections, Nb's d orbitals hold 3.07 electrons, and dxy + dx²−y² − (dxz + dyz)/2 − dz² is +0.02, with z along the axis of Vzz. These counts move charge from anions to cations, so they compare only between sites with like neighbours, and to about 0.03 electron. A positive imbalance makes Vzz more positive, but uneven p orbitals, which aren't counted, often outweigh it.", "Where the asymmetry is near 1, Vzz's sign and axis say little.", "The remaining notes are on the crystal's structure and ground state.", "The crystal's relaxation began in space group P-31c with 18 atoms in the primitive cell, and didn't keep that symmetry.", "The gap depends on the magnetic order: on the k-points of the final runs in r²SCAN+U, an order with opposed spins at +2.1 meV per V or Mo atom has a gap about 0.6 eV wider than the given order's.", "The electrons with a U may settle in several states, and this is the lowest that a search found in this cell."]}, "run_times": {"this_property": ["r²SCAN+U single point with electric field gradients (72 atoms, 192 k-points, spin-polarised): 8.3 min on 32 vCPUs (AMD EPYC).", "r²SCAN+U single point (72 atoms, 192 k-points, spin-polarised): 12 min on 32 vCPUs (AMD EPYC).", "Together these used 11 vCPU-hours."]}}